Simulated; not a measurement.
{"formula": "Hg2NpBr4", "space_group": "P-1", "property": "Mössbauer parameters", "of": {"nucleus": "237Np"}, "method": {"name": "r²SCAN", "program": "dft", "known_error": "In our tests its isomer shifts missed 6 measured ones by 6 mm/s on average, of a range of 92."}, "notes": ["The parameters are for atoms at rest. They are calculated with harder PAW data than usual. Velocities are for the γ ray of 59.54 keV. They are calculated without the U, on the structure and in the magnetic order that r²SCAN+U gave. The coupling is eQVzz, for the ground level's tabulated quadrupole moment Q of +3886 mb (Stone, IAEA, INDC(NDS)-0833, 2021).", "The isomer shift is against NpAl₂, from the density at the nucleus by a straight line that is fitted to the measured shifts of 6 sites. So few sites, of which only one is in a metal, make the known error itself unsure. The one of Np(VI) was missed by 16 mm/s when it was left out of the fit. We haven't compared this nucleus's calculated couplings with measured ones.", "Spin–orbit coupling is left out, which can move the gradients at and beside Hg and Np. In our tests it moved some heavy elements' by next to nothing, and Bi's in Bi₂Se₃ by over half.", "The gradients are those of the magnetic state, whose order, uneven filling of the orbitals or slight distortion can give a site a gradient or an asymmetry that the structure's symmetry forbids.", "The remaining notes are on the crystal's structure and ground state.", "The ground state's moments on neptunium are the spins alone, without the orbital moments that spin–orbit coupling brings. The real moments on neptunium, and their order, may be quite different, or they may vanish.", "With spin–orbit coupling a gap in r²SCAN+U is usually too narrow, so it needn't be nearer the real one than the gap without.", "r²SCAN+U can choose the wrong magnetic order, or give one to a crystal that really has none."], "caution": "The crystal's structure or ground state is in some doubt; see the notes after the results.", "structure": {"cell": {"a": 7.353, "b": 9.295, "c": 8.408, "alpha": 104.11, "beta": 61.87, "gamma": 86.57}, "sites": [["Hg", "2i", 0.2196, 0.1121, -0.0938], ["Hg", "2i", 0.0836, 0.9705, 1.1925], ["Np", "2i", 0.3407, 0.5493, 0.3328], ["Br", "2i", 0.118, 0.3065, 0.455], ["Br", "2i", 0.2539, 0.4577, 0.0181], ["Br", "2i", 0.3241, 0.6722, 0.6962], ["Br", "2i", 0.3267, 0.8781, 0.3535]], "relaxed_in": "r²SCAN+U (U = 1 eV on Np)", "starting_structure": "a calculated one from the Alexandria database"}, "values": {"sites": {"Np": {"isomer_shift_mm_per_s": 31, "quadrupole_coupling_mm_per_s": null}}}, "ground_state": {"method": "r²SCAN+U", "program": "dft", "energy_above_hull_meV_per_atom": 52, "magnetic_order": "ferromagnetic", "kind_of_order_is_decided_in_this_method": false}, "notes_on_the_results": {"notes": ["At Np the calculation gives a quadrupole coupling eQVzz of −12.56 mm/s, from Vzz = −6.42 at 36° to its shortest bond (to Br) and η = 0.83, with Vzz in 10²¹ V/m².", "No quadrupole coupling is given as a value, since the f shell may be partly filled, and this calculation can't be relied on for which of its orbitals are filled.", "No hyperfine field is given, since at Np it usually comes mostly from the 5f electrons' orbital moment, which needs spin–orbit coupling.", "The remaining notes are on the crystal's structure and ground state.", "The crystal's relaxation moved far from the starting structure.", "The magnetic order is undecided, since the lowest states are too close to rank with confidence.", "The gap depends on the order: in r²SCAN+U and on the same k-points, another state, with opposed spins and no net moment, has a gap that is 0.07 eV wider.", "The electrons with a U may settle in several states, and this is the lowest that a search found in this cell."]}, "run_times": {"this_property": ["r²SCAN single point, 2 runs (14 atoms, spin-polarised): 22 s (3×3×3 k-mesh) and 36 s (100 k-points) on 16 vCPUs.", "r²SCAN single point with electric field gradients (14 atoms, 100 k-points, spin-polarised, 800 eV cutoff): 3.4 min on 16 vCPUs (Intel Xeon).", "Together these used 69 vCPU-minutes."]}}